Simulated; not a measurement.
{"formula": "C22H14O3", "space_group": "P-1", "property": "effective masses", "method": {"name": "r²SCAN+rVV10 without spin–orbit coupling or phonons, as the bare bands' conductivity masses, averaged over each edge's carriers at 300 K", "program": "The DFT code and BoltzTraP2 26.3.1"}, "notes": ["A carrier's mass is the harmonic mean over directions.", "The distance to the next band is the least at one k-point, among the states within 0.1 eV of the edge.", "Values are capped at 50 mₑ. A heavier mass is only rough, and the interpolation's noise can make it far too light.", "Coordinates of k are in the reciprocal axes of the conventional cell.", "The remaining notes are on the crystal's structure and ground state.", "In a crystal of molecules, the gap in r²SCAN+rVV10 was typically 35 to 45% narrower than by G₀W₀ in our tests."], "caution": "Some of these results are doubtful; see the notes after them.", "values": {"electron_mass_mₑ": 11, "electron_masses_by_direction_mₑ": {"at 22° from the normal to the ac plane": 5.1, "at 5° from c": 16, "at 4° from the normal to the bc plane": "over 50"}, "electron_density_of_states_mass_mₑ": 10, "effective_density_of_conduction_states_at_300_K_per_cm3": 8.3e+20, "conduction_bottom_at": "near k = (0.23, 0.41, 0.27)", "distance_to_the_next_conduction_band_eV": 0.02, "hole_mass_mₑ": 11, "hole_masses_by_direction_mₑ": {"at 8° from b": 4.6, "at 13° from [10−1]": 24, "at 15° from [1−11]": "over 50"}, "hole_density_of_states_mass_mₑ": 11, "effective_density_of_valence_states_at_300_K_per_cm3": 9e+20, "valence_top_at": "near k = (−0.33, 0.08, 0.42)", "distance_to_the_next_valence_band_eV": 0.0}, "structure": {"cell": {"a": 9.523, "b": 9.987, "c": 9.97, "alpha": 62, "beta": 78.69, "gamma": 65.74}, "sites": [["C", "2i", 0.0006, 0.1851, 0.3038], ["C", "2i", 0.0526, 0.4185, 0.2869], ["C", "2i", 0.0551, 0.0246, 0.3279], ["C", "2i", 0.1034, 0.4664, 0.7736], ["C", "2i", 0.0946, 0.2475, 0.3308], ["C", "2i", 0.1254, 0.3538, 0.9262], ["C", "2i", 0.134, 0.6484, 0.2353], ["C", "2i", 0.1613, 0.4706, 0.2944], ["C", "2i", 0.1854, 0.8892, 0.0276], ["C", "2i", 0.2064, 0.7241, 0.0879], ["C", "2i", 0.2045, 0.9215, 0.3819], ["C", "2i", 0.2305, 0.4728, 0.6767], ["C", "2i", 0.2435, 0.1405, 0.3862], ["C", "2i", 0.2471, 0.9636, 0.8869], ["C", "2i", 0.2737, 0.25, 0.9813], ["C", "2i", 0.2909, 0.6352, 0.0049], ["C", "2i", 0.2993, 0.9779, 0.413], ["C", "2i", 0.3087, 0.3576, 0.3649], ["C", "2i", 0.3321, 0.8736, 0.8059], ["C", "2i", 0.354, 0.7094, 0.8648], ["C", "2i", 0.3782, 0.368, 0.7319], ["C", "2i", 0.4, 0.2572, 0.8845], ["H", "2i", -0.0176, 0.9771, 0.3066], ["H", "2i", 0.027, 0.3485, 1.0017], ["H", "2i", 0.1149, 0.7344, 0.7386], ["H", "2i", 0.1198, 0.9574, 0.0921], ["H", "2i", 0.2124, 0.5582, 0.5577], ["H", "2i", 0.2291, 0.0916, 0.8398], ["H", "2i", 0.2471, 0.7957, 0.3997], ["H", "2i", 0.2901, 0.162, 0.0997], ["H", "2i", 0.3062, 0.5081, 0.0484], ["H", "2i", 0.3807, 0.9319, 0.6962], ["H", "2i", 0.4177, 0.6403, 0.8004], ["H", "2i", 0.4153, 0.8986, 0.4551], ["H", "2i", 0.4756, 0.3743, 0.6553], ["H", "2i", 0.5153, 0.1759, 0.9278], ["O", "2i", 0.0533, 0.7239, 0.3071], ["O", "2i", 0.3421, 0.1942, 0.4114], ["O", "2i", 0.4049, 0.3944, 0.3888]], "relaxed_in": "r²SCAN+rVV10", "starting_structure": "a measured one from the Crystallography Open Database"}, "ground_state": {"method": "r²SCAN+rVV10", "program": "dft", "energy_above_hull_meV_per_atom": 217, "magnetic_order": "none"}, "notes_on_the_results": {"notes": ["Electrons, whose edge lies at a point near k = (0.23, 0.41, 0.27): 5.12 mₑ at 22° from the normal to the ac plane, 16.5 at 5° from c and 130 at 4° from the normal to the bc plane, with a harmonic mean of 11.4. Their density-of-states mass, with all bands and valleys, is 10.3 mₑ. At the edge's own wavevector, the next band lies 0.21 eV higher. Among the states within 0.1 eV of the edge, that vertical distance falls to about 0.02 eV.", "Holes, whose edge lies at a point near k = (−0.33, 0.08, 0.42): 4.62 mₑ at 8° from b, 24.2 at 13° from [10−1] and 83 at 15° from [1−11], with a harmonic mean of 11.1. Their density-of-states mass, with all bands and valleys, is 10.9 mₑ. At the edge's own wavevector, the next band lies 0.06 eV lower. Among the states within 0.1 eV of the edge, that vertical distance falls to zero.", "HSE06 puts the valence top at zone-boundary point k = (0.5, 0, 0.5), so the holes' masses may differ from these.", "The remaining notes are on the crystal's structure and ground state.", "Its volume ends 6% smaller than in the measured structure from which it began. The calculation leaves out thermal and zero-point expansion."], "on_the_method": {"known_error": "We have no test on crystals of molecules or on bands as narrow as its electrons' and holes', whose masses depend strongly on the functional, and whose real carriers often hop as small polarons."}}, "run_times": {"this_property": ["r²SCAN+rVV10 single point with band energies, 6 runs (78 atoms, 3×3×3 k-mesh): from 24 s (bands at 2 k-points) to 2.4 min (bands at 320 k-points) on 16 vCPUs, summing to 6.9 min.", "BoltzTraP2, band interpolation and Boltzmann transport (78 atoms, 10 bands, 357 irreducible k-points): 6 s on 4 vCPUs (AMD EPYC).", "Together these used 1.8 vCPU-hours."]}}